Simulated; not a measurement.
{"property": "capture of carriers at a defect's level", "host": "Hf₀.₅Zr₀.₅O₂ in hafnia's polar orthorhombic form, with Hf and Zr in alternate (001) planes", "formula": "HfZrO4", "space_group": "Pc", "defect": "Pt on a site of Hf", "symbol": "Pt_Hf", "level": "(-5/-6)", "series": ["Capture at the levels of Pt_Hf in Hf₀.₅Zr₀.₅O₂ in hafnia's polar orthorhombic form, with Hf and Zr in alternate (001) planes", "Capture at the (-5/-6) level of Pt_Hf in Hf₀.₅Zr₀.₅O₂ in hafnia's polar orthorhombic form, with Hf and Zr in alternate (001) planes, alone and with a neighbouring defect", "Capture at the (-5/-6) level of defects on a site of Hf in Hf₀.₅Zr₀.₅O₂ in hafnia's polar orthorhombic form, with Hf and Zr in alternate (001) planes", "Capture at the (-5/-6) level of Pt on a cation's site, in several hosts"], "method": "Every value is calculated by DFT, and not measured, in our plane-wave PAW DFT code. Each is under its method's name: the screened hybrid HSE06; DD-r²SCAN, which is r²SCAN with a share of 1/ε∞ = 0.205 of unscreened exact exchange; the middle-range hybrid HISS; or plain r²SCAN, whose gap is too narrow. The cell has 144 sites, on r²SCAN's lattice, with one mean-value k-point and smooth cutoffs centred on 510 eV (HSE06 and HISS) and 570 eV (DD-r²SCAN and r²SCAN). Each charge's start came from a search of many sites, shapes and spins in r²SCAN and HSE06. HSE06 relaxed those starts. To find two states that a downhill path joins, one charge's structure is then given the other charge and relaxed. Each method relaxed both states at those spins, and followed each along the line through the minima, with closed shells kept unpolarised. Lower electronic states were searched for at both minima's structures, and not at the other points. The points take a looser SCF tolerance than the default, which moved a test's energy by under 0.2 meV. Where the carrier leaves its orbital on the defect, the difference of the two curves is extended as a straight line. Levels have Kumagai and Oba's correction (Phys. Rev. B 89, 195205), and count from that method's own band edges. The ions beyond the cell are added, as a second vibration that a point charge displaces, to the relaxation energies, Huang–Rhys factors, light, barriers and cross-sections. Cross-sections follow Alkauskas, Yan and Van de Walle (Phys. Rev. B 90, 075202), on each method's anharmonic curves. All take HSE06's electron–phonon coupling with the bands within 26 meV of the edge, uncorrected for the cell's charge, and a point charge's Sommerfeld factor at HSE06's harmonic mean mass. That analysis is by our own code. There is no spin–orbit coupling, dispersion term, vibrational entropy or narrowing of the gap by vibrations.", "lab_check": {"result": "This kind missed most of the marks that were set before it was compared with measurements. Only its levels passed. The figures are HSE06's, mostly for Si, Ge and GaN, and no gate oxide or silicon nitride was checked.", "levels": "Passed in HSE06 and DD-r²SCAN, and missed in the other two. 55 of 57 were found, and missed by 0.13 eV on average (10% of the gap), and by up to 0.67. DD-r²SCAN's missed by 0.13, HISS's by 0.18 and r²SCAN's by 0.28. Differences within a host missed by 0.14 eV, which is 90% of their mean size, though those over 0.2 eV had the right sign in 93% of pairs. The only three in oxides (Ga₂O₃ and ZnO) were all about 0.4 eV too shallow (34 to 71% of their depth). HSE06's gaps of GaN and AlN are 8% too narrow, and the other hybrids' 5 to 16% too wide. Oxides' gaps may be further off.", "relaxation_energies": "Missed. 20 were too large by 0.17 eV on average (53% of the measured mean), as an offset and not a factor, and the other hybrids' were larger still. In GaN about 0.07 eV of that comes from how the measured ones are defined. Changes within a host were good to 28%, and those over 0.1 eV had the right sign in 96% of pairs. Ten phonon energies were 37% too low, largely as they leave out the ions beyond the cell.", "light": "Missed. All 16 energies were too low, by 0.45 eV on average (17%; DD-r²SCAN's missed by 12% and HISS's by 11%) and by up to 1.3 in ZnO, though changes over 0.2 eV within a host all had the right sign. Ten widths in GaN were within 11% on average, but their order was unreliable.", "cross_sections": "Missed badly. 30 of 44 got a value. The 16 that release under three times their relaxation energy were off by a median factor of 10, and by up to 10⁵. The other 14 were off by a median factor of about 6,000, and by up to 10¹⁰ or more, nearly all too low, as were all 7 at attractive centres.", "barriers": "Missed. The cross-sections' own had a value for only 11, which missed by 0.02 eV on average, or as much as their size. Of the 16 classical barriers on the curves, 8 were under 0.1 eV, and the rest were 0.12 to 2.3 eV. So a high barrier or a small cross-section here doesn't show that the real capture is slow."}, "known_error": "A random sample, of 69 levels of 25 defects, was repeated in HSE06 in a cell about twice as large, at one k-point. In gaps over 2 eV the levels moved by 0.3% of the gap on average, the relaxation energies by 1.5% of their mean and the barriers by 5% of theirs. In narrower gaps those were 1.3%, 7% and 27%, the last mostly in a few cases. Cross-sections typically moved under twofold, but at worst by over 10⁵ (in Ge). By the later, fuller set of those repeats, about one in nine distances between the minima, and one in seven Huang–Rhys factors, moved by 10% or more. Searching 26 crossings in all coordinates changed their barriers by about 20% of their mean, and lowered 5 by over 0.1 eV. In a small cell, VASP's HSE06 repeated 172 sums of the two relaxation energies to 0.3% of their mean in the wider gaps, and to 0.5% in the narrower. In one more it ended in another electronic state, and was 55% higher. A barrier that rests on an extended curve is rough. Searching 47 defects again, with three times the random moves, found a state that was over 0.1 eV lower at 5 of their 154 stable charges (3%), all in oxides.", "definitions": "Q is the mass-weighted distance along the straight line from the higher charge's minimum (x = 0) to the lower's (x = 1). A charge's relaxation energy is its energy at the other's structure above its own minimum. Its phonon energy is from the cell's curvature along Q about that minimum, and its Huang–Rhys factor counts the phonons in its relaxation. A barrier on the curves is the least classical energy at which the two states meet, with the carrier at its band's edge. Tunnelling or a crossing off the line can make a real activation energy far lower, and a repulsive centre's field adds to it. Marcus's is (released − λ)²/4λ, for the mean relaxation energy λ, where the two are within twofold. A capture is inverted if it releases more than the final charge's relaxation energy. Light's energies are vertical ones, between the level and that band's edge. They're given where they lie in the gap and both charges keep the carrier on the defect, and don't show that it glows. A width is at half height, for a Gaussian. It takes one vibration along the line for all those in the cell, and so is narrower than they would give wherever soft and stiff ones both take part. A cross-section is for direct capture by many phonons alone, into one final structure, and is the coefficient over √(3kT/m), with the density-of-states mass. It leaves out capture through excited or hydrogen-like states, other vibrations, Auger capture and light, so a real one can be far larger. The carrier is taken to be in its band, though many oxides trap holes by themselves. A host's atom between the sites, with an empty site beside it, has sometimes just swung aside by about 1 Å, with its bonds whole. A small v is a vacancy.", "notes_with_values_in_HSE06_unless_they_name_another_method": ["In this host HSE06 traps a hole with no defect, about 0.35 eV from its band's edge. So a defect binds one only by as much as its level is deeper than that.", "Some of these results are doubtful; see the notes after them."], "band_gap_eV": {"HSE06": 5.62, "DD-r²SCAN": 6.33, "HISS": 6.49, "r²SCAN": 4.47}, "level_above_valence_band_eV": {"HSE06": 4.19, "DD-r²SCAN": 4.61, "HISS": 4.97, "r²SCAN": 3.39}, "distance_between_the_minima_u½Å": {"HSE06": 3.41, "DD-r²SCAN": 3.51, "HISS": 3.48, "r²SCAN": 3.53}, "longest_move_of_an_atom_Å": {"HSE06": 0.16, "DD-r²SCAN": 0.18, "HISS": 0.17, "r²SCAN": 0.19}, "part_of_each_relaxation_energy_from_ions_beyond_the_cell_eV": 0.29, "states": [{"charge": -5, "net_spin_μB": 1, "structure_in_HSE06": "One O lies between the sites, with 1 Hf at 2.06 Å, 2 Zr at 2.07 Å and 4 O at 2.30 to 2.58 Å. One Pt lies between the sites, with 4 O at 2.10 to 2.71 Å, 1 Hf at 2.65 Å and 1 Zr at 2.80 Å. A 3-fold site of O is empty, 1.83 Å from the O and 1.16 Å from the Pt. A 7-fold site of Hf is empty, 3.88 Å from the O and 1.07 Å from the Pt. The two empty sites are 2.14 Å apart. Those two atoms are 2.93 Å apart. Of the host's other atoms, these have drawn together: O–Hf from 3.28 to 2.22 Å and O–Hf from 3.44 to 2.68 Å.", "relaxation_energy_eV": {"HSE06": 1.01, "DD-r²SCAN": 1.06, "HISS": 1.09, "r²SCAN": 0.99}, "phonon_energy_meV": {"HSE06": 24, "DD-r²SCAN": 24, "HISS": 24, "r²SCAN": 23}, "Huang_Rhys_factor": {"HSE06": 34.0, "DD-r²SCAN": 36.0, "HISS": 36.0, "r²SCAN": 34.0}}, {"charge": -6, "net_spin_μB": 0, "structure_in_HSE06": "One O lies between the sites, with 2 Zr at 2.05 to 2.09 Å, 1 Hf at 2.07 Å and 4 O at 2.30 to 2.57 Å. One Pt lies between the sites, with 5 O at 2.32 to 2.92 Å, 1 Hf at 2.54 Å and 2 Zr at 2.69 to 2.88 Å. A 3-fold site of O is empty, 1.91 Å from the O and 1.05 Å from the Pt. A 7-fold site of Hf is empty, 3.96 Å from the O and 1.22 Å from the Pt. The two empty sites are 2.14 Å apart. Those two atoms are 2.92 Å apart. Of the host's other atoms, these have drawn together: O–Hf from 3.28 to 2.21 Å and O–Hf from 3.44 to 2.86 Å.", "relaxation_energy_eV": {"HSE06": 1.06, "DD-r²SCAN": 1.11, "HISS": 1.14, "r²SCAN": 1.03}, "phonon_energy_meV": {"HSE06": 24, "DD-r²SCAN": 24, "HISS": 25, "r²SCAN": 23}, "Huang_Rhys_factor": {"HSE06": 36.0, "DD-r²SCAN": 38.0, "HISS": 38.0, "r²SCAN": 36.0}}], "electron_capture": {"reaction": "Pt_Hf(-5) + e⁻ → Pt_Hf(-6)", "centre": "repulsive", "energy_released_eV": {"HSE06": 1.43, "DD-r²SCAN": 1.72, "HISS": 1.52, "r²SCAN": 1.07}, "barrier_on_the_curves_eV": {"HSE06": 0.03, "DD-r²SCAN": 0.09, "HISS": 0.03, "r²SCAN": 0.0}, "Marcus's_barrier_eV": {"HSE06": 0.04, "DD-r²SCAN": 0.09, "HISS": 0.04, "r²SCAN": 0.0}, "emitted_light_eV": {"HSE06": 0.37, "DD-r²SCAN": 0.61, "HISS": 0.38}, "its_width_at_0_K_eV": {"DD-r²SCAN": 0.48}, "absorbed_light_that_frees_the_carrier_eV": {"HSE06": 2.43, "DD-r²SCAN": 2.78, "HISS": 2.61, "r²SCAN": 2.06}, "doubts_on_the_cross_section": "A point charge overstates the repulsion of so heavy or weakly screened a carrier.", "direct_multiphonon_cross_section_at_300_K_cm²": {"HSE06": 5e-23, "DD-r²SCAN": 1.2e-23, "HISS": 5e-23, "r²SCAN": 1.3e-22}, "its_range_among_the_hybrids_in_decades": 0.6, "in_HSE06": {"coupling_eV_per_u½Å": 0.0086, "coupling_taken_at": "Pt_Hf(-6)", "Sommerfeld_factor_at_300_K": 4.8e-08, "coefficient_at_300_K_cm³_per_s": 4.4e-16, "cross_section_cm²": {"150 K": "under 1e-24", "450 K": 6.3e-22}, "its_activation_energy_near_300_K_eV": 0.17}}, "hole_capture": {"reaction": "Pt_Hf(-6) + h⁺ → Pt_Hf(-5)", "centre": "attractive", "energy_released_eV": {"HSE06": 4.19, "DD-r²SCAN": 4.61, "HISS": 4.97, "r²SCAN": 3.39}, "barrier_rests_on_an_extended_curve_in": "HSE06, DD-r²SCAN, HISS and r²SCAN", "barrier_on_the_curves_eV": {"HSE06": "over 2.5", "DD-r²SCAN": "over 2.5", "HISS": "over 2.5"}, "Marcus's_barrier_eV": {"HSE06": 2.41, "DD-r²SCAN": "over 2.5", "HISS": "over 2.5", "r²SCAN": 1.41}, "emitted_light_eV": {"HSE06": 3.18, "DD-r²SCAN": 3.55, "HISS": 3.88, "r²SCAN": 2.4}, "its_width_at_0_K_eV": {"HSE06": 0.46, "DD-r²SCAN": 0.46, "HISS": 0.47, "r²SCAN": 0.45}, "absorbed_light_that_frees_the_carrier_eV": {"HSE06": 5.25, "DD-r²SCAN": 5.72, "HISS": 6.11, "r²SCAN": 4.42}, "doubts_on_the_cross_section": "In HSE06 the capture releases over three times its relaxation energy, where one vibration gives far too little, and other routes usually take over. An attractive centre often captures much faster through its hydrogen-like states.", "direct_multiphonon_cross_section_at_300_K_cm²": {"HSE06": "under 1e-24", "DD-r²SCAN": "under 1e-24", "HISS": "under 1e-24", "r²SCAN": "under 1e-24"}, "in_HSE06": {"coupling_eV_per_u½Å": 0.0054, "coupling_taken_at": "Pt_Hf(-5)", "Sommerfeld_factor_at_300_K": 54.0}}, "agreement_between_methods": {"the_level_lies": {"in the gap's upper half": "HSE06, DD-r²SCAN, HISS and r²SCAN"}, "the_lower_barrier_on_the_curves_is": {"the electron's": "HSE06, DD-r²SCAN, HISS and r²SCAN"}, "the_electron's_capture_is": {"inverted": "HSE06, DD-r²SCAN, HISS and r²SCAN"}, "the_hole's_capture_is": {"inverted": "HSE06, DD-r²SCAN, HISS and r²SCAN"}, "range_of_λ_among_the_hybrids_as_percent_of_its_mean": 7}, "atoms_in_HSE06": {"orbital_that_takes_the_carrier": "By Löwdin's projections at x = 0.5 and one k-point, which can make like atoms differ, it has 40% on Pt1 (mostly d), 10% on Zr3 (mostly d), 9% on Zr1 (mostly d), 8% on Hf1 (mostly d) and 8% on O2 (mostly p), and 2% on the half of the atoms that is furthest from the defect.", "bonds_and_near_distances_that_change_most_Å_from_-5_to_-6": ["O2–Pt1 2.102 → 2.324", "Zr3–Pt1 3.064 → 2.875", "O11–Hf2 2.677 → 2.857", "Zr1–O12 2.554 → 2.719", "O11–Pt1 2.635 → 2.478", "O1–Zr4 3.097 → 2.981"], "columns": "atom | place at x = 0, in Å from the defect's middle | move to x = 1, in Å | moments at x = 0 and 1, in μB | Bader charges likewise", "nearest_atoms": ["O1 | 1.41 1.08 -1.20 | 0.03 0.08 -0.04 | 0.01 0.00 | -1.32 -1.32", "Pt1 | -0.51 -0.23 0.58 | 0.16 0.03 0.03 | 0.47 0.00 | -0.44 -0.81", "Zr1 | 0.89 -0.84 -1.76 | -0.02 0.04 0.07 | 0.06 0.00 | 2.60 2.53", "Hf1 | 1.28 1.72 0.75 | 0.03 0.00 -0.01 | 0.06 0.00 | 2.62 2.57", "Zr2 | 3.35 1.62 -1.70 | 0.03 0.02 -0.01 | 0.00 0.00 | 2.69 2.69", "O2 | -2.19 0.85 -0.10 | -0.12 -0.06 -0.07 | 0.09 0.00 | -1.26 -1.29", "O3 | -2.84 -2.00 1.99 | -0.01 -0.02 0.02 | 0.00 0.00 | -1.32 -1.33", "O4 | 2.14 0.28 -3.23 | 0.00 -0.03 -0.01 | 0.00 0.00 | -1.36 -1.36", "O5 | 3.21 0.87 0.37 | 0.02 0.00 -0.02 | 0.00 0.00 | -1.38 -1.38", "O6 | -0.05 -2.45 2.02 | -0.03 -0.15 0.06 | 0.07 0.00 | -1.33 -1.34", "O7 | 2.39 3.26 -0.53 | 0.03 0.04 -0.01 | 0.00 0.00 | -1.39 -1.39", "O8 | -0.04 -2.53 -0.76 | -0.02 -0.02 -0.01 | 0.02 0.00 | -1.35 -1.35", "O9 | -3.04 -2.09 -0.72 | -0.01 -0.01 0.01 | 0.00 0.00 | -1.33 -1.33", "O10 | -0.35 2.87 -0.58 | -0.02 0.00 -0.01 | 0.00 0.00 | -1.38 -1.38", "O11 | -0.92 -0.07 3.18 | -0.01 0.04 -0.16 | 0.01 0.00 | -1.30 -1.29", "Zr3 | 0.89 -0.96 3.20 | -0.04 0.00 -0.10 | 0.08 0.00 | 2.65 2.60", "Zr4 | 0.98 4.08 -1.84 | -0.01 -0.04 0.00 | 0.00 0.00 | 2.72 2.71", "O12 | 2.63 -2.12 -3.13 | 0.06 -0.05 -0.06 | 0.00 0.00 | -1.36 -1.35", "Hf2 | -1.30 -0.91 5.69 | -0.01 -0.01 0.02 | 0.00 0.00 | 2.76 2.75"]}, "curves_in_HSE06": {"columns": "x | Q in u½Å | the cell's energy in eV above its own minimum, of Pt_Hf(-5) | of Pt_Hf(-6). Brackets mark a point that the curve leaves out, as one charge's electrons are changing their state there or before it, and a dash one that wasn't obtained.", "points": ["-1.80 | -6.12 | 2.458 | –", "-1.30 | -4.43 | 1.387 | (3.598)", "-0.86 | -2.92 | 0.605 | 2.524", "-0.43 | -1.46 | 0.148 | 1.546", "0.00 | 0.00 | 0.000 | 0.774", "0.25 | 0.85 | 0.048 | 0.439", "0.50 | 1.70 | 0.189 | 0.197", "0.75 | 2.56 | 0.415 | 0.049", "1.00 | 3.41 | 0.719 | 0.000", "1.42 | 4.84 | 1.388 | 0.142", "1.86 | 6.35 | 2.300 | 0.604", "2.31 | 7.86 | (3.468) | 1.405", "2.77 | 9.44 | (4.984) | 2.607"]}, "repeats": {"HSE06_in_96_sites_at_one_k_point": {"level_above_valence_band_eV": 4.12, "distance_u½Å": 2.91, "relaxation_energies_eV": [0.99, 1.03], "barriers_eV": {"electron": 0.06, "hole": "over 2.5"}, "sum_of_that_cell's_own_two_relaxation_energies_at_those_structures_eV": {"HSE06 in our DFT code": 1.366, "HSE06 in VASP 6.6.1, at 600 eV": 1.364}}}, "host_crystal": {"primitive_cell_Å": ["0.0000 5.0511 0.0000", "-0.0077 0.0000 5.0781", "5.2654 0.0000 -0.0080"], "supercell_matrix": [[-2, 1, -1], [1, -2, -1], [-1, -2, 1]], "nearest_image_Å": 12.5, "means_over_directions_in_r²SCAN": {"optical_permittivity": 4.88, "static_permittivity": 23.6, "mean_longitudinal_optical_phonon_meV": 83}, "masses_of_one_band_and_valley_in_HSE06": {"electron": {"density_of_states": 1.8, "harmonic_mean": 1.8}, "hole": {"density_of_states": 2.5, "harmonic_mean": 1.7}}}, "notes_on_the_results": {"notes_with_values_in_HSE06_unless_they_name_another_method": ["In Pt_Hf(-5), Pt has left its site.", "Pt_Hf(-5) is never the lowest charge (a negative U), by at least 0.71 eV: -4 and -6 are equal at 4.89 eV from the valence band's edge.", "In Pt_Hf(-6), Pt has left its site.", "In HSE06, DD-r²SCAN, HISS and r²SCAN the charge correction of Pt_Hf(-5) is large or fits poorly, so the level is less sure.", "In HSE06, DD-r²SCAN, HISS and r²SCAN the charge correction of Pt_Hf(-6) is large or fits poorly, so the level is less sure."]}, "run_times": ["HSE06 relaxation and search for lower electronic states in our DFT code, 3 runs (144 atoms): 28 to 34 s each on one H200.", "HSE06 in our DFT code: both charges' relaxations, the points of both curves, and the searches for lower electronic states, 2 runs (96 to 144 atoms): 162 to 255 s each on one H200.", "HSE06 relaxation of the perfect supercell, and band edges in the primitive cell, in our DFT code, 2 runs (96 to 144 atoms): 12 to 24 s each on one H200.", "HSE06 electron–phonon couplings with the band edges in our DFT code (144 atoms): 154 s on one H200.", "DD-r²SCAN in our DFT code: both charges' relaxations, the points of both curves, and the searches for lower electronic states (144 atoms): 284 s on one H200.", "DD-r²SCAN relaxation of the perfect supercell, and band edges in the primitive cell, in our DFT code (144 atoms): 31 s on one H200.", "HISS in our DFT code: both charges' relaxations, the points of both curves, and the searches for lower electronic states (144 atoms): 317 s on one H100.", "HISS relaxation of the perfect supercell, and band edges in the primitive cell, in our DFT code (144 atoms): 34 s on one H200.", "r²SCAN in our DFT code: both charges' relaxations, the points of both curves, and the searches for lower electronic states (144 atoms): 1,094 s on 32 vCPUs (AMD EPYC).", "r²SCAN relaxation of the perfect supercell, and band edges in the primitive cell, in our DFT code (144 atoms): 30 s on 32 vCPUs (AMD EPYC)."]}